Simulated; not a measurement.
{"formula": "CsTl2Br4", "space_group": "Cmcm", "property": "orbital make-up of the electronic states", "method": {"name": "r²SCAN+rVV10, with Löwdin's projections of the states", "program": "our DFT code", "known_error": "In our tests on 61 crystals, our DFT code and VASP agreed within 0.05 eV on a centre and 1 point on a share nine times in ten, but another choice of orbitals often changes a share by 10 to 60% of itself, and typically moves a centre by 0.1 eV, or by 0.3 for an early metal's d and 0.7 for a metal's p."}, "notes": ["Our DFT code projects the states on free atoms' orbitals, made orthogonal by Löwdin's method, and our own script averages over energy, so counts and shares are approximate.", "A shell's centre is the mean energy of the middle 80% of its filled states, over all its element's atoms, and its marks are the means around their 10% and 90% points. Its count includes its share of the bonds, so a formally empty shell has one too.", "Energies are from the Fermi level, and states are counted down to −17 eV. A shell may have gaps between its marks, so its centre is a mean and needn't be a level. Weight in a distant band can pull a mark far out, and the centre too.", "Densities of states are of both spins, and are converged to about 5%, except beside narrow peaks and in dips. Those at the Fermi level are averaged over about 0.1 eV, so beside a steep edge they take in its tail.", "The empty d shell of Cs isn't projected on, though those of Ca, Sr and Ba are. So the other atoms' figures take in part of that weight, and can read up to about a fifth higher than they would beside one of those three.", "The rest of the states lies in shells that aren't named, such as most elements' outer s, or in no orbital, as between the atoms. Most metals' empty p shells aren't projected on, so their neighbours' counts and shares take in part of that weight.", "These states are calculated without spin–orbit coupling, which would split Br 4p, Cs 5p and Tl 6p."], "structure": {"cell": {"a": 4.716, "b": 13.373, "c": 16.068}, "sites": [["Cs", "4c", 0, 0.1111, 0.25], ["Tl", "8f", 0, 0.3715, 0.0676], ["Br", "4a", 0, 0, 0], ["Br", "4c", 0, 0.4044, 0.25], ["Br", "8f", 0, 0.2796, 0.6056]], "relaxed_in": "r²SCAN+rVV10", "starting_structure": "a calculated one from the Alexandria database"}, "values": {"filled_shells": {"Cs 5p": {"electrons_per_atom": 6.0, "centre_eV": -7.66, "lower_mark_eV": -7.8, "upper_mark_eV": -7.6}, "Tl 6s": {"electrons_per_atom": 1.8, "centre_eV": -4.23, "lower_mark_eV": -5.8, "upper_mark_eV": -0.4}, "Tl 6p": {"electrons_per_atom": 1.0, "centre_eV": null, "lower_mark_eV": null, "upper_mark_eV": -1.8}, "Br 4p": {"electrons_per_atom": 5.4, "centre_eV": -2.16, "lower_mark_eV": -3.9, "upper_mark_eV": -1.2}}, "states_at_the_fermi_level_per_eV_per_atom": 0.51, "mean_states_per_eV_per_atom_in_ranges_from_the_fermi_level": {"−1.5 to 0 eV": 0.33, "−0.3 to 0 eV": 0.44, "0 to 0.3 eV": 0.38, "0 to 1.5 eV": 0.095}, "shares_at_the_fermi_level_percent": {"Br 4p": 59, "Tl 6s": 36, "Tl 6p": 2, "the rest": 2}, "states_at_the_fermi_level_per_eV_per_atom_of_its_element": {"Tl 6s": 0.65, "Tl 6p": 0.04, "Br 4p": 0.53}}, "ground_state": {"method": "r²SCAN+rVV10", "program": "our DFT code", "energy_above_hull_meV_per_atom": 83, "magnetic_order": "none"}, "notes_on_the_results": {"notes": ["Part of Tl 6p lies far down, among the s bands, which pull its lower mark down to −14.6 eV, and can pull its centre too, which comes out at −5.13 eV, so neither is given as a value.", "Within 1.5 eV of the Fermi level the density of states, per eV and atom and averaged over about 0.1 eV, is highest (1.32) at the lower end of that range. Within 1.5 eV of the Fermi level it is lowest (0.000) at the upper end of that range."]}, "run_times": {"this_property": ["Our DFT code, r²SCAN+rVV10 single point with density of states (14 atoms, 192 k-points, 900-point k-mesh for the density of states): 1.9 min on 16 vCPUs (Intel Xeon)."]}}